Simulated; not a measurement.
{"material": "amorphous Ta₇₁Zr₂₉ oxide", "nominal_atomic_percent": {"O": 70.19, "Ta": 21.16, "Zr": 8.64}, "how_its_cells_were_made": "The learned potential PET-MAD-S 1.6 cooled 6 melts of about 104 atoms (starting temperature 4200 to 4500 K) at 92 to 99 K/ps, with its pressure corrected to DFT's, to 45% of their starting temperature, and then to 300 K in a few ps. VASP, in r²SCAN+rVV10 without spin, then relaxed each glass's atoms and volume at 0 K. Springs kept the hot anions from pairing. So fast a quench leaves more disorder than a real glass has, and the composition may really crystallise or unmix.", "cell": "Number 4 of 6. One cell's values scatter about the glass's.", "atoms_in_the_cell": {"O": 73, "Ta": 22, "Zr": 9}, "structure": {"method": "A learned potential's quench, last relaxed in r²SCAN+rVV10 by our DFT code.", "cubic_cell_side_angstrom": 11.089, "positions_angstrom": {"O": [[5.72, 8.72, 0.81], [6.54, 5.83, 0.96], [10.46, 4.6, 0.5], [2.02, 4.36, 4.72], [7.37, 3.52, 10.44], [8.67, 9.1, 4.52], [10.05, 7.22, 10.19], [3.87, 3.34, 2.47], [0.98, 10.87, 1.8], [4.49, 8.84, 9.0], [0.34, 9.47, 6.4], [7.45, 6.31, 9.6], [5.87, 4.44, 8.35], [1.03, 3.23, 9.6], [10.91, 1.01, 5.2], [1.55, 9.94, 4.2], [7.65, 9.02, 9.69], [4.1, 6.05, 2.39], [8.07, 1.06, 4.67], [0.03, 2.7, 3.29], [3.4, 8.75, 2.01], [6.78, 6.18, 3.3], [2.28, 9.16, 10.79], [6.3, 3.02, 2.07], [2.48, 0.34, 9.48], [1.44, 6.54, 6.16], [7.37, 5.06, 6.32], [2.87, 5.97, 8.36], [9.79, 5.88, 3.11], [10.96, 10.0, 8.88], [0.4, 0.85, 10.89], [3.85, 3.41, 7.1], [9.04, 11.05, 10.29], [7.52, 1.32, 8.54], [2.27, 1.56, 3.7], [8.6, 7.67, 1.4], [8.24, 3.42, 3.93], [1.36, 3.77, 7.28], [6.08, 10.9, 6.46], [4.37, 5.62, 6.04], [6.1, 0.4, 2.8], [2.3, 7.28, 3.95], [4.88, 4.25, 0.39], [9.89, 4.78, 7.97], [1.54, 2.8, 1.2], [0.72, 1.36, 7.81], [5.65, 4.14, 4.32], [9.4, 1.91, 0.82], [2.52, 6.67, 0.05], [1.9, 8.41, 8.36], [6.69, 7.55, 7.44], [9.03, 6.8, 5.8], [8.28, 10.35, 1.46], [9.96, 0.19, 2.98], [8.81, 10.43, 6.77], [9.34, 2.3, 6.7], [11.0, 7.85, 4.7], [10.3, 4.36, 5.2], [6.53, 2.48, 6.16], [6.42, 8.92, 3.17], [4.27, 10.05, 4.08], [3.82, 0.25, 1.12], [0.64, 7.51, 1.94], [6.42, 1.11, 0.02], [10.49, 9.31, 0.35], [3.16, 0.75, 7.05], [4.62, 1.47, 4.81], [3.04, 9.46, 6.32], [4.95, 6.58, 9.86], [1.48, 5.22, 2.45], [9.42, 8.05, 7.87], [9.75, 2.57, 9.53], [3.95, 2.38, 9.97]], "Ta": [[9.61, 9.04, 9.7], [0.78, 0.43, 3.68], [9.83, 2.6, 4.68], [6.85, 7.56, 1.79], [1.74, 8.41, 5.37], [2.5, 7.08, 1.89], [8.05, 1.64, 10.37], [2.08, 3.37, 3.01], [5.6, 4.18, 6.46], [10.72, 3.03, 7.97], [2.64, 5.12, 6.69], [6.2, 7.97, 9.12], [4.89, 9.92, 2.32], [2.13, 10.87, 0.17], [6.14, 4.93, 10.16], [9.68, 8.67, 6.01], [4.34, 11.03, 5.78], [10.08, 11.01, 1.0], [5.46, 4.78, 2.38], [3.08, 7.57, 9.48], [7.76, 0.86, 6.76], [11.08, 2.89, 0.07]], "Zr": [[7.96, 10.5, 3.33], [10.28, 6.56, 0.98], [8.31, 5.43, 4.44], [6.35, 2.19, 3.98], [4.83, 2.15, 0.61], [8.5, 6.16, 7.76], [0.49, 5.89, 4.17], [1.51, 10.44, 7.85], [2.65, 2.28, 8.42]]}}, "density": {"method": "The volume that VASP's r²SCAN+rVV10 gave after the learned potential's quench.", "known_error": "It was 4% from the measured density (root mean square) in 45 oxide glasses and dense films.", "g_per_cm3": 7.27}, "thermal_conductivity": {"method": "Calculated by the harmonic theory of Allen and Feldman, in r²SCAN+rVV10 without spin, by our plane-wave PAW DFT code. That relaxed the cell's atoms again at its volume, to 0.003 eV/Å, and found its force constants by perturbation theory, at 500 eV and Γ. They were interpolated to 4×4×4 wavevectors, with the long-ranged forces of the Born charges. A mode's diffusivity sums its couplings to the others by the heat flux, and we gave that sum's delta function a Gaussian's standard deviation of 1.1 meV, which is four spacings of the lower half of the modes. The modes have Bose–Einstein statistics, and the structure is frozen at every temperature. Anharmonicity, the long free paths of sound waves, any electrons' heat and a film's interfaces are left out.", "known_error": "It usually reads low, and it failed its check on films. For about 55 bulk oxide glasses at room temperature, it gave a median 0.8 of the measured value, and 0.65 to 1.1 for eight in ten. About a quarter of those were measured as diffusivities, which we multiplied by our own heat capacities. For 19 oxide and nitride films the median was 0.8 too, but that range was 0.5 to 1.6, and it predicted the changes between one laboratory's films no better than assuming none. In–Zn and In–Ga–Zn oxides read 0.45 to 0.75, and no oxide of Hf or Zr could be checked. Other temperatures are nearly unchecked, and the cold values can be much lower still, as Si₃N₄'s was at 100 K.", "at_300_k_w_per_m_k": 0.776, "along_x_y_and_z_at_300_k_w_per_m_k": [0.773, 0.77, 0.785], "by_temperature_w_per_m_k": {"100 K": 0.38, "150 K": 0.529, "200 K": 0.638, "250 K": 0.718, "300 K": 0.776, "400 K": 0.852, "500 K": 0.895, "600 K": 0.922}}, "dielectric_response": {"method": "Perturbation theory in r²SCAN+rVV10 by our DFT code, on a shifted 2×2×2 mesh, with the ions' part from the harmonic modes at Γ. One soft mode can dominate that part in a cell.", "known_error": "These weren't themselves checked against measurements. In 356 oxide cells both constants were a median 2% above those of a method in VASP, whose static constant erred by about 25% against measured oxides. That one was 1.6 to 1.8 times too high for five of nine films with much La or Zr, and only 0.4 to 0.6 of the four highest measured constants, those of Nb₂O₅, SrTa₂O₆, LaLuO₃ and a bismuth borate.", "electronic_dielectric_constant": 4.57, "static_dielectric_constant": 24.3, "mean_born_charges_e": {"O": -2.57, "Ta": 6.3, "Zr": 5.42}}, "run_times": ["r²SCAN+rVV10 relaxation, perturbation theory with a field and Allen–Feldman sums in our DFT code (104 atoms): 625 s on 16 vCPUs (AMD EPYC)."]}